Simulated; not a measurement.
{"formula": "K(H2SO4)(HSO4)", "space_group": "P2_1/c", "property": "surface energy and band edges", "of": {"face": "(0 1 0)", "termination": "O, with half a plane of S2O4 at 1.24 Å, H at 2.08 Å, H at 2.20 Å, O at 2.45 Å and HO at 2.67 Å beneath it as cut"}, "method": {"name": "r²SCAN on a slab, with HSE06 for the band edges that are marked so", "program": "dft", "known_error": "In our tests on ten faces, ionisation energies were on average 0.4 eV off in HSE06 and 0.8 in r²SCAN, and up to 1.1 and 1.7 too low (MgO), and seven faces' affinities 0.3 and 0.4 eV off on average, and up to 0.9 and 1.2; the surface energy is untested."}, "notes": ["The band edges are the crystal's own, and leave out the face's states in the gap.", "The cut isn't flat, but goes round some atoms.", "The cut breaks 13.1 K–O (2.94 to 3.04 Å) bonds per nm², besides 3.3 H···O (1.55 Å) hydrogen bonds, for the two new faces together.", "The slab is bare and stoichiometric. A learned potential (PET-OMat) chose its cut and starting positions, from which r²SCAN relaxed it, with its middle held. A reconstruction may have been missed.", "The remaining notes are on the crystal's structure and ground state.", "The gap in r²SCAN is typically 20 to 30% too narrow, by our tests."], "caution": "Some of these results are doubtful; see the notes after them.", "values": {"surface_energy_J_per_m2": 0.23, "ionisation_energy_eV": 8.76, "electron_affinity_eV": 2.22, "ionisation_energy_hse06_eV": 9.64, "electron_affinity_hse06_eV": 1.9, "gap_at_face_eV": 6.23, "filled_surface_states_above_valence_top_eV": 0.32, "tensile_surface_stress_averaged_over_directions_N_per_m": 0.2, "outer_atoms_move_out_from_slab_middle_A": {"O": -0.22}}, "structure": {"cell": {"a": 7.663, "b": 11.45, "c": 8.61, "beta": 112.01}, "sites": [["K", "4e", 0.1435, 0.2485, 0.0546], ["H", "4e", 0.2306, 0.5817, 0.4936], ["H", "4e", 0.2528, 0.62, 0.8496], ["H", "4e", 0.3537, 0.5703, 0.2026], ["S", "4e", 0.065, 0.4995, 0.2627], ["S", "4e", 0.4295, 0.7092, 0.0711], ["O", "4e", 0.0375, 0.6109, 0.755], ["O", "4e", 0.0506, 0.1032, 0.2741], ["O", "4e", 0.1923, 0.5006, 0.4552], ["O", "4e", 0.1914, 0.0074, 0.6698], ["O", "4e", 0.2608, 0.7237, 0.5466], ["O", "4e", 0.3992, 0.2281, 0.8961], ["O", "4e", 0.3932, 0.6318, 0.9154], ["O", "4e", 0.4674, 0.6245, 0.2186]], "relaxed_in": "r²SCAN", "starting_structure": "a calculated one from the Materials Project", "slab": {"atoms": 112, "thickness_A": 22.9, "surface_cell": {"a": 7.66, "b": 8.61, "gamma": 112.0}}}, "ground_state": {"method": "r²SCAN", "program": "dft", "energy_above_hull_meV_per_atom": 0, "magnetic_order": "none"}, "notes_on_the_results": {"notes": ["Relaxing forms new H–O bonds of 1.01 Å.", "It moves H atoms by up to 1.8 Å, so the values are of a face that has rearranged, and may no longer end as it was cut.", "The gap is wider than any in our tests, so the band edges may be off by more than in those.", "Another cut of this face gives 0.21 J/m²."]}, "run_times": {"this_property": ["The learned potential PET-OMat, first guess at the structure, which DFT may not use (56 atoms): 12 s on 4 vCPUs (AMD EPYC).", "The learned potential PET-OMat, screening and relaxations of candidate slabs, 4 runs: from 4.0 min (at most 128 atoms, 1 face) to 20 min (at most 128 atoms, 7 faces) on 16 vCPUs, summing to 45 min.", "r²SCAN relaxation in a fixed cell, 10 runs (6 k-points, cell with vacuum): from 31 s (56 atoms, 7 steps) to 3.9 min (168 atoms, 10 steps) on 16 vCPUs, summing to 18 min.", "r²SCAN single point, 17 runs: from 17 s (112 atoms, 2 k-points, cell with vacuum) to 1.7 min (168 atoms, 6 k-points, cell with vacuum) on 16 vCPUs, summing to 11 min.", "r²SCAN single point (56 atoms, 4 k-points, cell with vacuum): 39 s on 4 vCPUs (Intel Xeon).", "r²SCAN single point with band energies, 6 runs: from 13 s (56 atoms, 12 k-points, bands at 1 k-point) to 4.8 min (168 atoms, 6 k-points, bands at 17 k-points, cell with vacuum) on 16 vCPUs, summing to 16 min.", "r²SCAN single point with band energies (56 atoms, 8 k-points, bands at 1 k-point): 34 s on 4 vCPUs (Intel Xeon).", "HSE06 single point (56 atoms, 8 k-points): 15 s on 32 vCPUs (AMD EPYC).", "HSE06 single point, 5 runs (cell with vacuum): from 60 s (56 atoms, 4 k-points) to 2.7 min (112 atoms, 2 k-points) on 16 vCPUs, summing to 8.5 min.", "Together these used 27 vCPU-hours.", "These runs were for 5 cuts of its faces together."]}}